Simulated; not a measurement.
{"material": "amorphous Ga₅₉Sn₄₁ oxide", "family": "amorphous oxide semiconductors", "design": {"base": "Ga", "second": "Sn", "second_percent": 41, "third": null, "third_percent": 0, "fourth": null, "fourth_percent": 0}, "nominal_atomic_percent": {"Ga": 21.81, "O": 63.03, "Sn": 15.16}, "method": "One cell of this glass, which learned potentials quenched from the melt and DFT then relaxed. One cell's values scatter about the glass's. Springs kept the hot anions from pairing. So fast a quench leaves more disorder than a real glass has, and the composition may really crystallise or unmix. VASP then calculated the cells in r²SCAN+rVV10 at one k-point, without spin. A learned potential proposes how the ions follow a strain or a field, and directions in which it slides are pinned. That can leave one cell's modulus a fifth too high. The moduli are Voigt's averages, an upper bound. Neighbours are counted within 1.32 times the cation's usual distance to its three nearest anions, and their means are over the cations. The mean bond length averages each kind of bond's median. The formation energy is from the elements' crystals and molecules, with no correction. The electrons' responses are plain r²SCAN's. The spectrum is of independent electrons on a finer mesh, with the empty bands raised by HSE06's shift. Tauc's line is fitted where α is 30,000 to 200,000 per cm, and no gap is given where it ends well below the cells' lowest transitions. The index is at 633 nm, from ε∞ in a finite field, with that spectrum's dispersion.", "check_against_measurements": {"summary": "Against measurements on dense films and bulk glasses of oxides and oxynitrides, this method's mean error, and its root-mean-square error in a change, were: density 1% low and 5% (45 cases); Young's modulus 18% low and 21% (29 cases); index 1% high and 3% (34 cases); dielectric constant κ 3% low and 37% (76 cases); Tauc gap 13% low and 23% (31 cases, and 1 with no value). Over amorphous materials of all sorts, they were 1% high and 2% for 50 bond lengths, and 1% high and 13% for 53 coordination numbers. No formation energy or thermal conductivity was compared.", "properties": {"density": {"bar": "met", "least_change_taken_as_resolved": "12%"}, "Young's modulus": {"bar": "missed, with an error in a change of 21% (23% among films), against a bar of 11% and 64% for predicting no change", "least_change_taken_as_resolved": "26%"}, "refractive index": {"bar": "missed, with an error in a change of 4.1% among films, against a bar of 3.5% and 19% for predicting no change", "least_change_taken_as_resolved": "7%"}, "dielectric constant κ": {"bar": "missed, with an error in a change of 37% (45% among films), against a bar of 15% and 90% for predicting no change", "least_change_taken_as_resolved": "57%"}, "mean bond length": {"bar": "missed, with an error in a change of 2.7% among films, against a bar of 2% and 22% for predicting no change", "least_change_taken_as_resolved": "4%"}, "mean coordination number": {"bar": "missed, with an error in a change of 13% (15% among films), against a bar of 10% and 69% for predicting no change", "least_change_taken_as_resolved": "17%"}}}, "atoms_in_the_cell": {"Ga": 22, "O": 63, "Sn": 15}, "density_g_per_cm3": 5.888, "youngs_modulus_gpa": 138.903, "mean_coordination": 5.162, "mean_bond_length_angstrom": 1.972, "formation_energy_ev_per_atom": -1.91, "bulk_modulus_gpa": 120.976, "shear_modulus_gpa": 53.072, "failures": [], "structure_from_the_learned_potential": {"cubic_cell_side_angstrom": 10.702, "positions_angstrom": {"Ga": [[7.501, 5.261, 0.885], [0.327, 5.03, 1.519], [7.496, 2.683, 7.806], [9.499, 0.187, 3.351], [0.994, 9.575, 9.274], [5.937, 10.358, 10.611], [1.716, 9.742, 3.79], [8.441, 5.747, 3.842], [3.02, 4.129, 7.466], [3.351, 4.849, 3.883], [5.546, 6.694, 3.344], [4.186, 5.597, 0.61], [5.516, 3.017, 10.648], [3.022, 10.47, 0.819], [10.379, 1.553, 8.227], [2.23, 2.91, 10.372], [3.399, 7.887, 5.72], [1.411, 0.277, 6.303], [6.341, 8.694, 7.393], [7.702, 8.442, 1.45], [6.783, 0.667, 5.645], [6.358, 4.118, 5.123]], "O": [[3.095, 2.665, 8.677], [4.142, 5.933, 2.377], [4.135, 5.386, 8.133], [9.283, 3.86, 7.344], [6.66, 3.569, 9.285], [0.077, 4.67, 5.288], [5.825, 0.353, 1.836], [3.221, 10.025, 2.652], [3.183, 0.9, 6.627], [8.73, 1.814, 9.099], [6.971, 9.49, 5.838], [3.913, 3.802, 0.26], [0.535, 10.655, 2.482], [7.434, 9.358, 10.566], [0.416, 1.963, 6.584], [9.96, 6.008, 2.909], [6.899, 7.111, 8.361], [5.937, 5.659, 10.593], [5.491, 9.816, 8.66], [8.493, 8.919, 7.694], [5.038, 0.245, 4.79], [3.411, 3.653, 5.752], [0.493, 2.078, 9.823], [9.126, 9.114, 2.372], [5.15, 5.352, 4.602], [1.471, 5.122, 7.899], [4.456, 8.052, 7.245], [10.06, 6.506, 8.799], [9.119, 4.437, 0.518], [8.294, 6.993, 0.452], [7.912, 7.024, 5.026], [3.315, 6.834, 10.258], [8.133, 4.004, 4.446], [1.822, 8.033, 8.569], [1.436, 4.599, 10.633], [10.227, 1.938, 3.852], [2.469, 1.516, 0.982], [1.673, 9.348, 0.337], [8.227, 1.724, 6.31], [6.21, 8.287, 2.447], [2.591, 6.316, 5.136], [1.973, 0.895, 4.45], [0.274, 3.107, 1.614], [6.615, 3.347, 1.382], [0.38, 10.532, 7.855], [4.432, 9.323, 0.296], [1.659, 5.09, 2.96], [6.674, 4.251, 6.897], [5.235, 1.294, 10.075], [5.904, 1.53, 7.192], [10.092, 9.073, 10.187], [7.091, 5.828, 2.602], [8.65, 1.325, 1.586], [1.077, 8.112, 3.155], [2.117, 9.259, 5.561], [2.909, 10.419, 9.137], [10.512, 7.199, 5.913], [3.142, 2.931, 3.307], [4.643, 8.089, 4.356], [10.059, 9.985, 4.955], [0.501, 6.78, 0.69], [7.696, 0.534, 3.919], [5.828, 2.545, 4.295]], "Sn": [[3.816, 1.87, 4.922], [4.279, 0.982, 8.276], [1.371, 1.948, 2.768], [9.665, 2.929, 5.475], [6.955, 1.856, 2.629], [8.64, 7.91, 9.389], [0.79, 6.385, 4.224], [10.37, 5.505, 7.089], [5.09, 9.716, 3.244], [3.78, 8.522, 9.159], [1.387, 6.321, 9.609], [0.14, 8.63, 1.407], [6.01, 5.324, 8.493], [9.531, 2.507, 0.235], [8.925, 8.585, 5.746]]}}, "structure_relaxed_by_dft": {"cubic_cell_side_angstrom": 10.682, "positions_angstrom": {"Ga": [[7.481, 5.244, 0.886], [0.312, 5.017, 1.503], [7.482, 2.687, 7.798], [9.487, 0.185, 3.332], [1.0, 9.569, 9.256], [5.942, 10.346, 10.589], [1.728, 9.713, 3.779], [8.424, 5.734, 3.844], [2.995, 4.126, 7.445], [3.346, 4.828, 3.875], [5.528, 6.686, 3.352], [4.159, 5.594, 0.621], [5.496, 3.018, 10.642], [3.035, 10.446, 0.805], [10.346, 1.541, 8.196], [2.22, 2.903, 10.35], [3.385, 7.855, 5.724], [1.387, 0.261, 6.275], [6.335, 8.685, 7.366], [7.695, 8.414, 1.456], [6.769, 0.675, 5.638], [6.347, 4.108, 5.119]], "O": [[3.099, 2.668, 8.661], [4.112, 5.938, 2.389], [4.117, 5.383, 8.115], [9.263, 3.85, 7.337], [6.645, 3.574, 9.281], [0.065, 4.662, 5.273], [5.812, 0.369, 1.84], [3.233, 10.014, 2.647], [3.166, 0.889, 6.621], [8.698, 1.798, 9.084], [6.966, 9.471, 5.801], [3.889, 3.794, 0.288], [0.541, 10.63, 2.455], [7.444, 9.35, 10.549], [0.425, 1.967, 6.56], [9.936, 6.002, 2.893], [6.891, 7.104, 8.35], [5.911, 5.666, 10.579], [5.49, 9.817, 8.633], [8.479, 8.921, 7.675], [5.022, 0.232, 4.802], [3.382, 3.639, 5.73], [0.495, 2.054, 9.791], [9.117, 9.086, 2.395], [5.135, 5.343, 4.612], [1.453, 5.123, 7.871], [4.459, 8.025, 7.24], [10.029, 6.509, 8.774], [9.104, 4.425, 0.494], [8.284, 6.971, 0.449], [7.908, 7.002, 5.053], [3.296, 6.826, 10.242], [8.117, 3.97, 4.418], [1.824, 8.023, 8.536], [1.421, 4.592, 10.594], [10.22, 1.937, 3.831], [2.467, 1.51, 0.975], [1.689, 9.308, 0.34], [8.223, 1.717, 6.301], [6.202, 8.276, 2.45], [2.581, 6.285, 5.135], [1.969, 0.886, 4.437], [0.271, 3.088, 1.595], [6.605, 3.36, 1.395], [0.364, 10.499, 7.826], [4.446, 9.286, 0.294], [1.645, 5.05, 2.952], [6.672, 4.265, 6.893], [5.215, 1.297, 10.065], [5.884, 1.555, 7.173], [10.077, 9.068, 10.174], [7.071, 5.825, 2.604], [8.627, 1.316, 1.575], [1.089, 8.081, 3.146], [2.11, 9.228, 5.559], [2.906, 10.404, 9.138], [10.499, 7.195, 5.902], [3.153, 2.908, 3.29], [4.632, 8.079, 4.362], [10.075, 9.983, 4.952], [0.493, 6.772, 0.679], [7.689, 0.533, 3.911], [5.816, 2.524, 4.304]], "Sn": [[3.801, 1.855, 4.919], [4.27, 0.986, 8.26], [1.379, 1.943, 2.75], [9.654, 2.918, 5.454], [6.95, 1.864, 2.633], [8.622, 7.915, 9.375], [0.789, 6.362, 4.212], [10.332, 5.501, 7.072], [5.093, 9.701, 3.25], [3.779, 8.5, 9.143], [1.375, 6.319, 9.583], [0.147, 8.616, 1.408], [5.992, 5.327, 8.483], [9.513, 2.492, 0.223], [8.928, 8.584, 5.736]]}}, "run_times": ["melt and quench on the learned potential PET-MAD-S 1.6 (with VASP's single points, to correct its pressure), 6 runs (100 to 103 atoms): 3,565 to 4,691 s each on 16 vCPUs (AMD EPYC).", "r²SCAN+rVV10 relaxation in VASP, 6 runs (100 to 103 atoms): 558 to 1,442 s each on 16 vCPUs (AMD EPYC, Intel Xeon).", "r²SCAN response to a field in VASP, 4 runs (100 to 103 atoms): 1,755 to 3,491 s each on 16 vCPUs (AMD EPYC, Intel Xeon).", "r²SCAN+rVV10 force constants in VASP, 4 runs (100 to 103 atoms): 1,422 to 1,806 s each on 16 vCPUs (AMD EPYC, Intel Xeon).", "r²SCAN+rVV10 elastic constants in VASP, 6 runs (100 to 103 atoms): 2,610 to 2,969 s each on 16 vCPUs (AMD EPYC).", "HSE06 levels in VASP, 4 runs (100 to 103 atoms): 373 to 397 s each on 16 vCPUs (AMD EPYC).", "r²SCAN optical spectrum in VASP, 4 runs (100 to 103 atoms): 2,140 to 2,613 s each on 16 vCPUs (AMD EPYC)."]}